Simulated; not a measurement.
{"formula": "LiH", "space_group": "Fm-3m", "property": "point defect", "of": {"defect": "interstitial H"}, "method": {"name": "HSE06 supercell at one k-point, with the atoms held where r²SCAN left them after a search in PBEsol, and corrected for its size", "program": "VASP 6.6.1, with our DFT code for the band gap and the permittivities, and pydefect 0.10.1 for the correction"}, "notes": ["Charges from +1 to −1 were calculated, in a supercell of 96 atoms whose images lie 9.8 Å apart. There, at one mean-value k-point, away from Γ, VASP relaxed nine defect structures with PBEsol, and then, with r²SCAN, the best at each charge that the defect held. A relaxation stops, often at its first step in the second functional, once it is predicted to gain under 4 meV more in the first or 8 meV in the second, and that gain is counted. One that runs out of steps may have up to 50 meV left. The size correction (after Kumagai and Oba) uses a static permittivity of 13.4.", "Only the nearest neighbours are listed, so longer bonds may be left out.", "The remaining notes are on the crystal's structure and ground state.", "The gap in r²SCAN is typically 20 to 30% too narrow, by our tests."], "caution": "Some of these results are doubtful; see the notes after them.", "structure": {"cell": {"a": 4.005}, "sites": [["Li", "4a", 0, 0, 0], ["H", "4b", 0.5, 0.5, 0.5]], "relaxed_in": "r²SCAN", "starting_structure": "a measured one, of the deuterated compound, from the Crystallography Open Database"}, "values": {"host_band_gap_eV": 3.97, "stable_charges": [1, -1], "transition_levels": [{"charges": "+1/-1", "above_valence_band_eV": 2.77, "below_conduction_band_eV": 1.2}]}, "ground_state": {"method": "r²SCAN", "program": "our DFT code", "energy_above_hull_meV_per_atom": 0, "magnetic_order": "none"}, "notes_on_the_results": {"notes": ["VASP then ran HSE06 on three of the defect's structures and on the perfect cell, with the atoms held. Those are the states that were stable in r²SCAN or might become so, and the hybrid hasn't tested any other charge. The valence-band top is the perfect cell's highest level, moved by r²SCAN's step from its k-point to the true top, and the gap of 4.0 eV is HSE06's by our DFT code.", "As the Fermi level rises through the gap, the defect's charge goes from +1 to −1. (+1/−1) lies 2.77 eV above the valence-band top and 1.20 eV below the conduction-band bottom. It takes more than one electron at once (negative U), and there the charge 0 lies 0.54 eV higher.", "Counting from the valence-band top, the study from r²SCAN's energies, in the same gap, has (+1/0) at 2.44 eV; (0/−1) unsettled at 3.13 eV. That study's energy at a charge of 0 isn't plain r²SCAN's, whose self-interaction tends to spread a carrier. The trapped electron's energy is taken from its orbital, as calculated in the same structure without that carrier. Not all of that study's levels are settled.", "At a charge of −1, it has 4 Li at 1.66 Å. At a charge of +1, it has 1 H at 0.78 Å.", "With self-interaction taken out, the study in r²SCAN traps an electron 1.53 eV from the conduction-band bottom, at a charge of 0. Methods can differ by half an eV or more on such a carrier, even on one structure.", "HSE06 often makes so wide a gap too narrow, by a few tenths of an eV or, in the widest, by over 2 eV, so levels may lie further from one edge or both than is given, and one just inside the true gap may be missed.", "The remaining notes are on the crystal's structure and ground state.", "Its volume ends 5% smaller than in the measured structure from which it began, which is beyond the usual error."], "on_the_method": {"known_error": "This sort of defect wasn't checked systematically, but donors' levels deeper than 0.1 eV were 0.3 eV from measured ones on average, and anion vacancies' 0.5 eV."}}, "run_times": {"this_property": ["Our DFT code, r²SCAN single point (2 atoms, 8×8×8 k-mesh): 3 s on 4 vCPUs (Intel Xeon).", "Our DFT code, HSE06 single point with band energies (2 atoms, 7×7×7 k-mesh, bands at 1 k-point): 3 s on 16 vCPUs (Intel Xeon).", "Our DFT code, r²SCAN single point with band energies (2 atoms, 10×10×10 k-mesh, bands at 4 k-points): 3 s on 4 vCPUs (Intel Xeon).", "Our DFT code, r²SCAN DFPT Γ-point phonons, permittivity and Born charges with their ground state (2 atoms, 8×8×8 k-mesh, 12×12×12 k-mesh for the density and further k-points of its own for the field's response): 8 s on 4 vCPUs (Intel Xeon).", "pydefect, finite-size charge corrections, 14 runs: 2 to 3 s each on 4 vCPUs (Intel Xeon), summing to 29 s.", "Its runs, timed or not, include those on the perfect crystal, and the semilocal search for the defect's structures."]}}